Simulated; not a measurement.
{"formula": "Zr3Au4Ge2", "space_group": "P-62m", "property": "Mössbauer parameters", "of": {"nucleus": "197Au"}, "method": {"name": "r²SCAN", "program": "dft", "known_error": "Those of linear gold(I) were 11 to 38% too small, and those of square-planar gold(III) up to 1.9 mm/s off, most of all where the measured one is near zero."}, "notes": ["Spin–orbit coupling is left out, which can move the gradients at and beside Au. In our tests it moved some heavy elements' by next to nothing, and Bi's in Bi₂Se₃ by over half.", "The line was fitted to shifts from −1.47 to +2.45 mm/s, so one outside that range may be further off."], "values": {"sites": {"Au1": {"isomer_shift_mm_per_s": null, "quadrupole_splitting_mm_per_s": -0.86, "Vzz_1e21_V_per_m2": -8.08, "asymmetry": 0, "Vzz_axis": "along c"}, "Au2": {"isomer_shift_mm_per_s": null, "quadrupole_splitting_mm_per_s": -1.36, "Vzz_1e21_V_per_m2": -12.6, "asymmetry": 0.38, "Vzz_axis": "along c"}}}, "structure": {"cell": {"a": 6.981, "c": 3.963}, "sites": [["Zr", "3f", 0.4052, 0, 0], ["Au", "1a", 0, 0, 0], ["Au", "3g", 0.7247, 0, 0.5], ["Ge", "2d", "1/3", "2/3", 0.5]], "relaxed_in": "r²SCAN", "starting_structure": "a guess, made by putting other elements into another crystal's structure, and relaxing or resizing it with learned potentials"}, "ground_state": {"method": "r²SCAN", "program": "dft", "energy_above_hull_meV_per_atom": 44, "magnetic_order": "none"}, "notes_on_the_results": {"notes": ["The parameters are for atoms at rest. Velocities are for the γ ray of 77.3 keV. The splitting has the sign of eQVzz, for the ground level's tabulated quadrupole moment Q of +547 mb (Stone, IAEA, INDC(NDS)-0833, 2021). A site's number counts its element's sites in the structure's order.", "At Au1 the isomer shift comes out as +3.79 mm/s.", "At Au2 the isomer shift comes out as +2.22 mm/s.", "By Löwdin's projections in the DFT code, Au1's d orbitals hold 9.56 electrons, and dxy + dx²−y² − (dxz + dyz)/2 − dz² is −0.06, with z along the axis of Vzz; Au2's d orbitals hold 9.57 electrons, and dxy + dx²−y² − (dxz + dyz)/2 − dz² is −0.04, with z along the axis of Vzz. These counts move charge from anions to cations, so they compare only between sites with like neighbours, and to about 0.03 electron. A positive imbalance makes Vzz more positive, but uneven p orbitals, which aren't counted, often outweigh it.", "The isomer shift is against a source in Pt, from the density at the nucleus by a straight line that is fitted to the measured shifts of 12 sites. It misses those by nearly a fifth of their range, so the shift isn't given as a value."]}, "run_times": {"this_property": ["r²SCAN single point with electric field gradients (9 atoms, 3,024 k-points): 3.6 min on 4 vCPUs (Intel Xeon).", "r²SCAN single point with electric field gradients on a coarser k-mesh as a check (9 atoms, 1,296 k-points): 36 s on 4 vCPUs (Intel Xeon).", "r²SCAN single point (9 atoms, 637 k-points): 31 s on 4 vCPUs (AMD EPYC).", "Together these used 19 vCPU-minutes."]}}